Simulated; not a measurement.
{"formula": "Gd4BC2Br3", "space_group": "P2_1/m", "property": "Bader charges", "method": {"name": "r²SCAN, with Bader's analysis of the density", "program": "our DFT code", "known_error": "In our tests on over 100 crystals, our DFT code's and VASP's mean charges of an element differed by 0.01 e in the median, and by about 0.3 e at most, in perchlorates, where our DFT code's match a calculation with all the electrons."}, "notes": ["Sites are numbered by element in the order of the structure's list, and are given only where an element's atoms differ by 0.05 e or more.", "A Bader charge is not an oxidation state: in a salt it's usually smaller, and in an alloy it also counts how the atoms share the space.", "Our own script averages the atoms' charges, and gives any maximum of the density on a bond between two like atoms of a non-metal or metalloid to those atoms.", "Electrons between the atoms, as in an electride, count as an atom's unless the density has a maximum there.", "The remaining notes are on the crystal's structure and ground state.", "r²SCAN can choose the wrong magnetic order in a metal."], "caution": "The crystal's structure or ground state is in some doubt; see the notes after the results.", "values": {"mean_charges_e": {"Gd": 1.67, "B": 0.0, "C": -2.21, "Br": -0.75}, "charges_of_unlike_sites_e": {"Gd1": 1.63, "Gd2": 1.7, "Gd3": 1.67, "Gd4": 1.69, "C1": -2.29, "C2": -2.14, "Br1": -0.72, "Br2": -0.79, "Br3": -0.75}, "mean_basin_volumes_Å3": {"Gd": 17.3, "B": 10.4, "C": 18.0, "Br": 32.8}}, "structure": {"cell": {"a": 9.671, "b": 3.69, "c": 12.524, "beta": 106.62}, "sites": [["Gd", "2e", 0.0424, 0.25, 0.1937], ["Gd", "2e", 0.2156, 0.25, 0.733], ["Gd", "2e", 0.7438, 0.25, 0.9802], ["Gd", "2e", 0.8751, 0.25, 0.5404], ["B", "2e", 0.036, 0.25, 0.9796], ["C", "2e", 0.128, 0.25, 0.8947], ["C", "2e", 0.9502, 0.25, 0.3653], ["Br", "2e", 0.3613, 0.25, 0.5561], ["Br", "2e", 0.5342, 0.25, 0.1324], ["Br", "2e", 0.7152, 0.25, 0.7285]], "relaxed_in": "r²SCAN", "starting_structure": "a measured one from the Crystallography Open Database"}, "ground_state": {"method": "r²SCAN", "program": "our DFT code", "energy_above_hull_meV_per_atom": 0, "magnetic_order": "ferromagnetic", "kind_of_order_is_decided_in_this_method": false}, "notes_on_the_results": {"notes": ["The remaining notes are on the crystal's structure and ground state.", "The magnetic order is undecided, since the lowest states are too close to rank with confidence."]}, "run_times": {"this_property": ["Our DFT code, r²SCAN single point with Bader charges (20 atoms, 216 k-points, spin-polarised): 3.5 min on 16 vCPUs (AMD EPYC)."]}}